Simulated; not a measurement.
{"formula": "GaS", "space_group": "C2/m", "property": "Bader charges", "method": {"name": "r²SCAN+rVV10, with Bader's analysis of the density", "program": "our DFT code", "known_error": "In our tests on over 100 crystals, our DFT code's and VASP's mean charges of an element differed by 0.01 e in the median, and by about 0.3 e at most, in perchlorates, where our DFT code's match a calculation with all the electrons."}, "notes": ["A Bader charge is not an oxidation state: in a salt it's usually smaller, and in an alloy it also counts how the atoms share the space.", "Our own script averages the atoms' charges, and gives any maximum of the density on a bond between two like atoms of a non-metal or metalloid to those atoms.", "The remaining notes are on the crystal's structure and ground state.", "The gap in r²SCAN+rVV10 is typically 20 to 30% too narrow, by our tests."], "values": {"mean_charges_e": {"Ga": 0.89, "S": -0.89}, "mean_basin_volumes_Å3": {"Ga": 15.1, "S": 28.4}}, "structure": {"cell": {"a": 16.001, "b": 3.58, "c": 9.395, "beta": 103.98}, "sites": [["Ga", "4i", 0.0686, 0, 0.0905], ["Ga", "4i", 0.2503, 0, 0.7007], ["Ga", "4i", 0.3631, 0, 0.5715], ["S", "4i", 0.0473, 0, 0.3321], ["S", "4i", 0.3448, 0, 0.3185], ["S", "4i", 0.3417, 0, 0.936]], "relaxed_in": "r²SCAN+rVV10", "starting_structure": "a calculated one from the Alexandria database"}, "ground_state": {"method": "r²SCAN+rVV10", "program": "our DFT code", "energy_above_hull_meV_per_atom": 36, "magnetic_order": "none"}, "notes_on_the_results": {"notes": ["The remaining notes are on the crystal's structure and ground state.", "The crystal lies 36 meV per atom above another structure of this formula, a measured one (COD 9008966) in space group P6_3/mmc."]}, "run_times": {"this_property": ["Our DFT code, r²SCAN+rVV10 single point with Bader charges (12 atoms, 180 k-points): 14 s on 16 vCPUs (AMD EPYC)."]}}